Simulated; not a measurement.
{"formula": "Fe3Co5", "space_group": "Im-3m", "property": "optical response and colour of a metal", "method": {"name": "r²SCAN", "program": "dft", "known_error": "In our tests on 21 metals, its reflectance near 633 nm missed the measured one by 4 percentage points in the median, but by 19 to 28 in copper, TiN and AuAl₂, and in an earlier test by 38 in VN."}, "notes": ["The spectrum is that of independent particles, without local fields or spin–orbit coupling. The free electrons' damping isn't calculated, but taken as 0.1 eV. The transitions between bands are smeared by 0.1 eV, and their lifetimes, which would smooth peaks and dips, are left out.", "A reflectance is a flat surface's at normal incidence, and the colour is that of its mirror reflection in daylight. They and ε are means over polarisations. The film is free-standing and has that mean ε, and the sunlight is AM1.5G. The sphere is far smaller than the wavelength, and a value for a range is a mean over photon energy. The dip is the lowest clear local minimum from 390 to 750 nm, and its place is only rough.", "These are the figures of the magnetic order that is given, and can change much with that order. The plasma energy and colour can be far off if the moments are false.", "The lowest plasmon is taken as the first energy at which ε₁ rises through zero with an ε₂ under 2, or under 5 if that zero is sharp. The strongest peak of energy loss can lie far higher. Over 8 eV ε₁ often grazes zero, so the plasmon can be many eV wide, and another zero could have counted. Its energy hasn't been tested against measurement.", "The remaining notes are on the crystal's structure and ground state.", "r²SCAN puts the magnetic metals Cr, Fe and Co too low in energy beside many of their compounds, so one that has been made can seem unstable, most of all where that element is among its competing phases.", "r²SCAN can give a metal moments that are too large, or that the real one lacks, and can choose the wrong order."], "structure": {"cell": {"a": 5.654}, "sites": [["Fe", "6b", 0, 0.5, 0.5], ["Co", "2a", 0, 0, 0], ["Co", "8c", 0.25, 0.25, 0.25]], "relaxed_in": "r²SCAN", "starting_structure": "a calculated one from the Alexandria database"}, "values": {"unscreened_plasma_energy_of_free_electrons_eV": 7.5, "lowest_plasmon_eV": 8.81, "interband_onset_eV": null, "reflectance_percent": {"450 nm": 51, "550 nm": 51, "633 nm": 51, "650 nm": 51}, "permittivity_at_633_nm": {"ε1": -0.52, "ε2": 16}, "dip_in_reflectance": {"wavelength_nm": 580, "reflectance_percent": 50}, "interband_ε2": {"0.5 eV": 20, "0.75 eV": 23, "1 eV": 9.9, "1.25 eV": 10, "1.5 eV": 13, "2 eV": 16, "3 eV": 19, "5 eV": 4.6}, "plasmonic_quality_−ε1/ε2_at_633_nm": 0.03, "colour_CIELAB": {"L*": 77, "a*": 0, "b*": 0, "C*": 0}, "sunlight_absorbed_by_an_opaque_piece_percent": 35, "daylight_through_a_10_nm_film_percent": 25, "absorption_of_a_small_sphere_in_water_um2_per_um3": {"400 to 700 nm": 14, "700 to 1350 nm": 6.4}, "mean_interband_ε2_from_800_to_2500_nm": 15}, "ground_state": {"method": "r²SCAN", "program": "dft", "energy_above_hull_meV_per_atom": 12, "magnetic_order": "ferromagnetic"}, "notes_on_the_results": {"notes": ["The mean ε₁ first rises through zero at 2.03 eV, but with an ε₂ of 17 that is too damped to count as a plasmon. The lowest zero that is sharp, or has little loss, is the plasmon at 8.81 eV.", "Up to 8 eV, the mean ε₂ of the transitions between bands has local peaks of 21 at 3.2 eV and 8.0 at 7.3 eV. It is already over 1 at 0.3 eV, the lowest energy that is looked at, so no onset is given. A clear window, in which it stays under 1 just above the plasmon, is looked for only where the plasmon lies under 5 eV.", "The absorption of a small sphere of it in water has no strong, clear peak between 0.5 and 5 eV, but rises to 103 μm² per μm³ by 5 eV. The sphere's plasmon needs ε₁ near −3.5 and a small ε₂."]}, "run_times": {"this_property": ["r²SCAN single point with independent-particle optics (8 atoms, 10×10×10 k-mesh, 150 bands, k·p interpolation between the k-points, spin-polarised): 3.1 min on 4 vCPUs (AMD EPYC)."]}}